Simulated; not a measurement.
{"formula": "V2O3F", "space_group": "Amm2", "property": "relaxed structure and formation energy", "method": {"name": "r²SCAN+U (U = 1 eV on V)", "program": "dft", "known_error": "On oxides and halides with a U in our tests, it missed measured formation enthalpies by 0.03 eV per atom and volumes by 1% on average. Its competing phases and elements may have used any of our builds. Put on one zero, their energies agreed within 0.13 meV per atom in nine of ten, but about one magnetic run in fifty ended in another state."}, "notes": ["A learned potential took the relaxation's first steps, and DFT finished it. No distortion of lower symmetry was looked for, except any that an order of spins or orbitals brings, so the crystal may be unstable against one.", "The hull is built from a list of measured and predicted phases of these elements, in the same method. Most of those were relaxed by a learned potential and then loosely by DFT, which in a few left the potential's cell as it was.", "The energies of the metals with a U, and of O₂, F₂ and Cl₂, each have a shift that is fitted to measured formation enthalpies.", "In our tests on fluorides of Cr and Co, the method favoured the metal's higher valence by about 0.2 eV per metal atom, which bears on the energy above the hull.", "A label such as V1 counts that element's sites, in the structure's order.", "The formation energy is relative to V's fitted energy, O₂'s fitted energy and F₂'s fitted energy.", "In our tests on oxides, the gap in r²SCAN with a U missed measured ones by 0.5 eV on average, and was about as often too wide as too narrow.", "r²SCAN+U can choose the wrong magnetic order, or give one to a crystal that really has none."], "caution": "Some of these results are doubtful; see the notes after them.", "structure": {"cell": {"a": 11.881, "b": 6.284, "c": 6.785}, "sites": [["V", "2a", 0, 0, 0], ["V", "2b", 0.5, 0, 0.094], ["V", "4c", 0.1246, 0, 0.5487], ["V", "4c", 0.2504, 0, 0.9967], ["V", "4c", 0.3746, 0, 0.5434], ["O", "2a", 0, 0, 0.741], ["O", "2b", 0.5, 0, 0.3487], ["O", "4c", 0.2491, 0, 0.7399], ["O", "8f", 0.1254, 0.194, 0.0417], ["O", "8f", 0.3753, 0.1936, 0.0445], ["F", "2a", 0, 0, 0.3445], ["F", "2b", 0.5, 0, 0.7401], ["F", "4c", 0.2508, 0, 0.3458]], "relaxed_in": "r²SCAN+U (U = 1 eV on V)", "before_relaxation": {"source": "a calculated one from the Materials Project", "space_group": "Amm2", "cell": {"a": 11.807, "b": 6.317, "c": 6.673}, "sites": [["V", "2a", 0, 0, 0], ["V", "2b", 0.5, 0, 0.065], ["V", "4c", 0.1246, 0, 0.5412], ["V", "4c", 0.2486, 0, 0.995], ["V", "4c", 0.3739, 0, 0.5261], ["O", "2a", 0, 0, 0.7199], ["O", "2b", 0.5, 0, 0.3295], ["O", "4c", 0.2491, 0, 0.7188], ["O", "8f", 0.1267, 0.2014, 0.0185], ["O", "8f", 0.3754, 0.1987, 0.0224], ["F", "2a", 0, 0, 0.3204], ["F", "2b", 0.5, 0, 0.7262], ["F", "4c", 0.2505, 0, 0.3211]]}}, "values": {"formation_energy_eV_per_atom": -2.666, "energy_above_hull_meV_per_atom": 3, "band_gap_eV": 0.63, "gap_is_direct": false, "least_direct_gap_eV": 0.75, "density_g_per_cm3": 4.43, "volume_Å3_per_atom": 10.55, "magnetic_order": "ferromagnetic", "kind_of_order_is_decided_in_this_method": true, "net_moment_μB_per_formula_unit": 3.0, "dimensions_of_bonding": 3, "is_polar": true, "nearest_neighbours_Å": {"V–O": 1.73, "V–F": 1.99}, "neighbours": {"V1 and V4": "5 O at 1.74 to 1.95 Å and 1 F at 2.34 to 2.37 Å [VO₅F octahedron, uneven bonds, angles 77 to 100°]", "V2": "5 O (1 at 1.73 and 4 at 1.95 Å) and 1 F at 2.40 Å", "V3 and V5": "4 O at 1.92 to 2.00 Å and 2 F at 1.99 to 2.04 Å [VO₄F₂ octahedron, angles 83 to 97°]", "O1, O2 and O3": "3 V (1 at 1.73 to 1.76 and 2 at 1.97 to 2.00 Å)", "O4 and O5": "3 V at 1.92 to 1.95 Å", "F1, F2 and F3": "3 V (2 at 1.99 to 2.04 and 1 at 2.34 to 2.40 Å, the nearest two 94 to 96° apart)"}, "shortest_distances_of_other_pairs_Å": {"V–V": 2.96}, "lowest_mixture_of_other_formulas": [{"formula": "V3O5F", "space_group": "Pmn2_1", "share_of_atoms": 0.75, "formation_energy_eV_per_atom": -2.609, "structure_is_from": "the Materials Project"}, {"formula": "VOF", "space_group": "Pmn2_1", "share_of_atoms": 0.25, "formation_energy_eV_per_atom": -2.847, "structure_is_from": "our own calculations"}], "energy_above_that_mixture_meV_per_atom": 3}, "measured": ["Measured on V2O3F (rutile, P42/mnm): density 4.57 g/cm³ (X-ray density, X-ray cell)."], "notes_on_the_results": {"notes": ["Through their 5 O and 1 F, V1, V2 and V4 each share edges with 2 V, and corners with 8 V (V–O/F–V 128 to 133°). Through their 4 O and 2 F, V3 and V5 each share edges with 2 V, and corners with 8 V (V–O/F–V 128 to 133°).", "Another structure of this formula, one from the Materials Project in space group Imma, lies 4 meV per atom below the crystal, which counts as a tie, and has nearly the same volume.", "Occupations of the d shells' natural orbitals, out of 1 for each spin, with U = 1 eV on V: V1, majority 0.95, 0.34, 0.33, 0.32, 0.31 and minority 0.27, 0.25, 0.16, 0.15, 0.09; V2, majority 0.96, 0.34, 0.33, 0.30, 0.29 and minority 0.27, 0.26, 0.17, 0.16, 0.08; V3, majority 0.98, 0.91, 0.29, 0.20, 0.18 and minority 0.23, 0.18, 0.11, 0.08, 0.06; V4, majority 0.96, 0.34, 0.33, 0.30 × 2 and minority 0.27, 0.25, 0.17, 0.16, 0.08. Other sites are left out.", "The electrons with a U may settle in several states, and this is the lowest that a search found in this cell.", "The band gap is indirect, from the zone-boundary point k = (0, 0, 1) to a point near k = (0.5, 0.53, 0). Both edges of the gap belong to the majority spin. The least direct gap within one spin lies at the zone-boundary point k = (0, 0, 1). Here k is in the reciprocal axes of the conventional cell."]}, "run_times": {"relaxation_and_ground_state": ["The learned potential PET-OMat, first guess at the structure, which DFT may not use (24 atoms): 15 s on 4 vCPUs (AMD EPYC).", "r²SCAN+U single point, 5 runs (24 atoms): from 14 s (18 k-points, spin-polarised, light settings) to 44 s (32 k-points, spin-polarised) on 4 vCPUs, summing to 2.6 min.", "r²SCAN+U single point, 51 runs (spin-polarised): from 17 s (24 atoms, 100 k-points, light settings) to 92 s (96 atoms, 24 k-points, light settings) on 16 vCPUs, summing to 28 min.", "r²SCAN+U search for the lowest filling of the orbitals, 2 runs (24 atoms, 16 k-points, spin-polarised, light settings): 38 s to 2.5 min each on 4 vCPUs.", "r²SCAN+U relaxation, 5 runs (24 atoms, 100 k-points, spin-polarised): from 47 s to 63 s (both of those: 7 steps) on 16 vCPUs (AMD EPYC), summing to 4.8 min.", "r²SCAN+U single point with band energies, 2 runs (24 atoms, 144 k-points, spin-polarised): 30 s (bands at 26 k-points) and 52 s (bands at 123 k-points) on 16 vCPUs (AMD EPYC).", "Together these used 9.4 vCPU-hours."]}}